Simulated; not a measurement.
{"subject": "Diffusion of one In adatom on Pd(111)", "series": ["Adatoms on Pd(111), in which the adatom changes", "In adatoms on metals' close-packed faces, in which the substrate's metal changes"], "substrate": "The cell has Pd₆₄ and one adatom, in 10.96 × 10.96 Å at 60°, and is 22.1 Å high. It was cut from the fcc crystal (a = 3.875 Å in PBEsol), with close-packed rows along x, and its lowest 32 atoms are held. The clean slab was relaxed in each semilocal method, also from one random shake, which found nothing lower by over 0.02 eV. No other reconstruction was tried, whatever the real face does.", "method": {"PBEsol": "Plane-wave PAW in the DFT code, with a cutoff of 420 eV (the middle of a smooth one), 3 × 3 k-points centred on Γ, Gaussian smearing of 0.15 eV extrapolated to zero, and a dipole correction. Sites and saddles were run without spin, unless a test of each found a lower magnetic state. Each site and saddle is converged to 0.03 eV/Å on DFT's own forces, and each saddle's DFT curvature along its path is negative or nearly zero, unless a doubt says otherwise. Forces had an SCF tolerance of 1e-6 eV an atom, which is looser than the default. Each energy had the default, and the program's search for lower electronic states. In a magnetic slab that search keeps the order of the slab's moments.", "r²SCAN+rVV10": "Converged in the same way at its own lattice constant (+0.4%), with a cutoff of 450 eV. Its points began at PBEsol's, and it had no search of its own for other sites or paths.", "RPBE": "Converged in the same way at its own lattice constant (+2.7%), with a cutoff of 420 eV. Its points began at PBEsol's, and it had no search of its own for other sites or paths.", "search": "The learned potential PET-MAD-S v1.6.0, corrected to this case's 9 PBEsol points, proposed the structures. From 6 unlike places it found 2 sites and traced 1 path between sites, and 4 exchanges with one surface atom, of which DFT followed the lowest if it came within about 0.6 eV of the hops. Every energy here is DFT's, but which sites a saddle joins, and the stability of each point in other directions, rest on that corrected potential. An exchange that DFT didn't follow can still end far below the adatom's lowest site.", "left_out": "The energies have no zero-point or thermal part, and no spin–orbit coupling. The cell is neutral, and the surface has no defects but those named."}, "known_errors": ["Against 87 measured barriers on flat faces, mostly of metals, r²SCAN+rVV10's median error is 26% (0.08 eV), more often too high than too low, which misses our mark of 20%. Between cases that share an adatom or a substrate and differ by over 0.1 eV, it has the right order in 169 of 186 pairs, with a mean error of 47% of the mean difference. The measurements have errors too, and those of different laboratories sometimes differ severalfold. On the 67 that all three have, the median errors are 25% in r²SCAN+rVV10, 26% in PBEsol and 19% in RPBE.", "Against 26 measured adsorption energies of metal atoms, nearly all on metals, r²SCAN+rVV10's median error is 26% (0.53 eV; always guessing the measured median gives 15%), and it binds too strongly in 21. That misses our mark of 10%.", "A harder search from other starts, begun on another potential, was made for 24 random cases of this sort. It changed none of 31 barriers by over 0.03 eV, and 2 more had a value in only one of the searches. Rearranged structures are only met by chance, and it met one over 0.1 eV below the usual search's lowest in 1 of those cases. In one its lowest site was 1.6 eV (20%) higher.", "In 15 random cases on flat metals, two more layers with a finer k-mesh and more vacuum changed barriers by a mean of 0.01 eV (2% of their mean size) and at most 0.03 eV, and adsorption energies by a mean of 0.04 eV (1% or less of their mean size) and at most 0.14 eV. In 1 case the larger cell gave no barrier. In one more the two cells' lowest sites were unlike structures, 2.8 eV apart.", "In 11 random cases on flat metals, a wider cell changed barriers by a mean of 0.01 eV (3% of their mean size) and at most 0.07 eV, and adsorption energies by a mean of 0.04 eV (1% of their mean size) and at most 0.11 eV. In one more the two cells' lowest sites were unlike structures, 1.1 eV apart."], "meanings": "An adsorption energy is from the clean slab and the free atom, and is negative where the atom binds. A barrier for hopping is the highest saddle on the lowest route that was found from the adatom's lowest site to a copy of it, less that site's energy. A structure counts as rearranged, and not as a site, if an atom of the slab has left its place, or if the adatom lies over 2 Å below where it would touch the slab from above (by covalent radii).", "doubts": ["Some of these results are doubtful; see the notes after them."], "energies_eV": {"barrier for hopping, in the easiest direction": {"PBEsol": 0.104, "r²SCAN+rVV10": 0.105, "RPBE": 0.084}, "adsorption energy": {"PBEsol": -4.086, "r²SCAN+rVV10": -4.03, "RPBE": -3.165}}, "agreement_between_methods": ["The barrier for hopping spans 0.021 eV among these 3 methods, or 22% of their mean size.", "The adsorption energy spans 0.921 eV among these 3 methods, or 24% of their mean size.", "They agree on the sign of each energy that more than one of them gives."], "rates_per_second": {"about": "At 25, 100, 250 and 400 °C, for crossing one copy of that saddle from the site that its barrier counts from, by transition-state theory with no tunnelling or recrossing. Every method takes PBEsol's prefactors, which treat the adatom alone, on a held slab, as a quantum harmonic oscillator. The prefactors haven't been checked against measurements, and an error of 0.1 eV in a barrier changes a rate 49-fold at 25 °C and 5.6-fold at 400 °C.", "hopping, in the easiest direction": {"prefactor": "1.5e12, 1.5e12, 1.5e12, 1.5e12 (from vibrations of 1.9, 1.9 and 4.0 THz at the site, and 2.4 and 4.0 THz across the saddle)", "note": "The barrier is under 3 kT from 100 °C in RPBE, and from 250 °C in PBEsol and r²SCAN+rVV10. The motion is then no longer by separate hops, and the rate is only a scale.", "PBEsol": "2.6e10, 5.8e10, 1.5e11, 2.4e11", "r²SCAN+rVV10": "2.5e10, 5.6e10, 1.4e11, 2.4e11", "RPBE": "5.6e10, 1.1e11, 2.3e11, 3.4e11", "fastest_over_slowest": "2.3, 1.9, 1.6, 1.4"}}, "routes_in_PBEsol": {"barrier for hopping, in the easiest direction": "Routes of this height span the whole plane. On the corrected potential one of them has 2 moves, of 1.6 and 1.6 Å, and advances by (2.7, 0.0) Å."}, "sites_and_saddles_in_PBEsol": {"lowest site": {"place": "an hcp hollow (above an atom of the second layer)", "nearest_neighbours_A": "3 Pd at 2.65", "height_over_the_clean_slab's_outermost_atom_A": 2.11, "most_displaced_atom_of_the_slab": "Pd, by 0.05 Å", "adatom's_Bader_charge_e": 0.55, "adatom's_Hirshfeld_moment_muB": 0.0, "change_in_the_work_function_eV": -0.49, "atoms_around_the_adatom_A": "In 0.00 0.00 0.00; Pd -1.41 0.81 -2.09; Pd 1.41 0.81 -2.09; Pd 0.00 -1.63 -2.09; Pd 0.00 3.17 -2.09; Pd -2.74 -1.59 -2.09; Pd 2.75 -1.59 -2.09"}, "saddle of the hop": {"energy_over_the_lowest_site_eV": 0.104, "place": "a bridge", "nearest_neighbours_A": "2 Pd at 2.59, 1 Pd at 3.09", "height_over_the_clean_slab's_outermost_atom_A": 2.13, "most_displaced_atom_of_the_slab": "Pd, by 0.08 Å", "adatom's_Bader_charge_e": 0.55, "adatom's_Hirshfeld_moment_muB": 0.0, "change_in_the_work_function_eV": -0.49, "adatom's_rough_share_of_the_motion_along_the_path": 0.96, "atoms_around_the_adatom_A": "In 0.00 0.00 0.00; Pd 1.43 -0.03 -2.16; Pd -1.44 -0.03 -2.16; Pd 0.00 2.31 -2.05; Pd 0.00 -2.39 -2.06; Pd 2.75 2.35 -2.12; Pd -2.75 2.35 -2.12; Pd 2.75 -2.42 -2.13; Pd -2.75 -2.42 -2.13"}, "other site 1": {"energy_over_the_lowest_site_eV": 0.027, "place": "an fcc hollow (above no atom of the second layer)", "nearest_neighbours_A": "3 Pd at 2.65", "height_over_the_clean_slab's_outermost_atom_A": 2.13, "most_displaced_atom_of_the_slab": "Pd, by 0.04 Å", "adatom's_Bader_charge_e": 0.55, "adatom's_Hirshfeld_moment_muB": 0.0, "change_in_the_work_function_eV": -0.49, "atoms_around_the_adatom_A": "In 0.00 0.00 0.00; Pd -1.40 -0.81 -2.11; Pd 0.00 1.61 -2.11; Pd 1.40 -0.81 -2.11; Pd 0.00 -3.17 -2.11; Pd -2.75 1.59 -2.11; Pd 2.75 1.59 -2.11"}}, "clean_surface": {"work_function_eV": {"PBEsol": 5.4, "r²SCAN+rVV10": 5.29, "RPBE": 5.04}, "top_layer's_d_band_centre_from_the_Fermi_level_eV": {"PBEsol": {"Pd": -1.79}}, "largest_Hirshfeld_moment_of_an_atom_muB": {"PBEsol": 0.0, "r²SCAN+rVV10": 0.5, "RPBE": 0.41}}, "free_atom": {"moment_muB": {"PBEsol": 1.0, "r²SCAN+rVV10": 1.0, "RPBE": 1.0}}, "notes_on_the_results": {"doubts": ["The clean slab is magnetic in r²SCAN+rVV10 (up to 0.50 μB on an atom) and RPBE (up to 0.41 μB on an atom), but not in PBEsol. That magnetism may be an error of the functional, which its values then carry."]}, "run_times": ["r²SCAN+rVV10 relaxation of a bulk metal in the DFT code (1 atoms): 9 s on 8 vCPUs (AMD EPYC).", "r²SCAN+rVV10 relaxation of a clean slab (64 atoms): 696 s on 16 vCPUs (AMD EPYC).", "PBEsol relaxation of a bulk metal in the DFT code (1 atoms): 7 s on 8 vCPUs (AMD EPYC).", "PBEsol relaxation of a clean slab, 2 runs (64 atoms): 76 to 222 s each on 16 vCPUs (AMD EPYC).", "search for sites and paths on the learned potential PET-MAD-S v1.6.0 (65 atoms): 222 s on 8 vCPUs (Intel Xeon).", "PBEsol single points that steer the search in the DFT code, 2 runs (65 atoms): 9 to 14 s each on one H100.", "search for sites and paths on the learned potential PET-MAD-S v1.6.0, corrected to the DFT points so far, 2 runs (65 atoms): 166 to 214 s each on 8 vCPUs (AMD EPYC).", "PBEsol points that settle a minimum, and its search for lower states, in the DFT code, 2 runs (65 atoms): 28 to 52 s each on one H100.", "PBEsol points that settle a saddle, and its search for lower states, in the DFT code (65 atoms): 30 s on one H100.", "PBEsol single point of a clean slab, with the search for lower states, in the DFT code (64 atoms): 229 s on 16 vCPUs (AMD EPYC).", "PBEsol states of a free atom in the DFT code (1 atoms): 49 s on 8 vCPUs (AMD EPYC).", "PBEsol single points for the adatom's vibrations in the DFT code, 2 runs (65 atoms): 20 to 28 s each on one H100.", "r²SCAN+rVV10 single point of a clean slab, with the search for lower states, in the DFT code (64 atoms): 250 s on 16 vCPUs (AMD EPYC).", "r²SCAN+rVV10 states of a free atom in the DFT code (1 atoms): 169 s on 8 vCPUs (AMD EPYC).", "r²SCAN+rVV10 points that settle a minimum, and its search for lower states, in the DFT code, 2 runs (65 atoms): 28 to 41 s each on one H100.", "r²SCAN+rVV10 points that settle a saddle, and its search for lower states, in the DFT code (65 atoms): 51 s on one H100.", "RPBE relaxation of a bulk metal in the DFT code (1 atoms): 12 s on 8 vCPUs (AMD EPYC).", "RPBE relaxation of a clean slab, 2 runs (64 atoms): 30 to 203 s each on 16 vCPUs (AMD EPYC).", "RPBE single point of a clean slab, with the search for lower states, in the DFT code (64 atoms): 193 s on 16 vCPUs (AMD EPYC).", "RPBE states of a free atom in the DFT code (1 atoms): 86 s on 8 vCPUs (AMD EPYC).", "RPBE points that settle a minimum, and its search for lower states, in the DFT code, 2 runs (65 atoms): 43 to 54 s each on one H100.", "RPBE points that settle a saddle, and its search for lower states, in the DFT code (65 atoms): 53 s on one H100."]}